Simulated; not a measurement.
{"formula": "LiIr(SO4)2", "space_group": "C2/m", "property": "electric field gradients and quadrupole couplings", "method": {"name": "r²SCAN", "program": "dft", "known_error": "These runs use's own PAW data, which differ from the ground state's."}, "notes": ["The gradients are for atoms at rest. Vzz is the tensor's principal value of largest size. A coupling is the size of eQVzz/h, for the isotope's tabulated quadrupole moment Q (Stone, IAEA, INDC(NDS)-0833, 2021). A site's number counts its element's sites in the structure's order.", "Spin–orbit coupling is left out, which can move the gradients at and beside Ir. In our tests it moved some heavy elements' by next to nothing, and Bi's in Bi₂Se₃ by over half.", "The remaining notes are on the crystal's structure and ground state.", "In our tests on compounds of Rh, Ir, Pd, Pt or Au with oxygen or a halogen, the gap in r²SCAN was typically 30 to 50% narrower than HSE06's, which may itself be too wide."], "caution": "Some of these results are doubtful; see the notes after them.", "values": {"sites": {"Li": {"Vzz_1e21_V_per_m2": -0.138, "asymmetry": 0.05, "isotope": "7Li", "quadrupole_coupling_size_MHz": 0.134, "highest_NQR_line_MHz": 0.067}, "Ir": {"Vzz_1e21_V_per_m2": 5.29, "asymmetry": 0.82, "Vzz_axis": "at 72° to its shortest bond (to O)", "isotope": "191Ir", "quadrupole_coupling_size_MHz": 104, "highest_NQR_line_MHz": 57.8}, "S": {"Vzz_1e21_V_per_m2": -3.1, "asymmetry": 0.26, "isotope": "33S", "quadrupole_coupling_size_MHz": 5.21, "highest_NQR_line_MHz": 2.63}, "O1": {"Vzz_1e21_V_per_m2": 12.4, "asymmetry": 0.25, "isotope": "17O", "quadrupole_coupling_size_MHz": 7.68, "highest_NQR_line_MHz": 2.28}, "O2": {"Vzz_1e21_V_per_m2": 15.1, "asymmetry": 0.56, "isotope": "17O", "quadrupole_coupling_size_MHz": 9.33, "highest_NQR_line_MHz": 2.66}, "O3": {"Vzz_1e21_V_per_m2": 15.3, "asymmetry": 0.6, "isotope": "17O", "quadrupole_coupling_size_MHz": 9.45, "highest_NQR_line_MHz": 2.67}}}, "structure": {"cell": {"a": 7.921, "b": 5.176, "c": 6.524, "beta": 92.04}, "sites": [["Li", "2a", 0, 0, 0], ["Ir", "2c", 0, 0, 0.5], ["S", "4i", 0.346, 0, 0.2664], ["O", "4i", 0.2413, 0, 0.0829], ["O", "4i", 0.2547, 0, 0.4611], ["O", "8j", 0.04, 0.2654, 0.7329]], "relaxed_in": "r²SCAN", "starting_structure": "a calculated one, made by putting other elements into a structure from the Materials Project or the Crystallography Open Database and relaxing it with the learned potential PET-OMat"}, "ground_state": {"method": "r²SCAN", "program": "dft", "energy_above_hull_meV_per_atom": 6, "magnetic_order": "none"}, "notes_on_the_results": {"notes": ["By Löwdin's projections in the DFT code, Ir's d orbitals hold 7.26 electrons, and dxy + dx²−y² − (dxz + dyz)/2 − dz² is +0.02, with z along the axis of Vzz. These counts move charge from anions to cations, so they compare only between sites with like neighbours, and to about 0.03 electron. A positive imbalance makes Vzz more positive, but uneven p orbitals, which aren't counted, often outweigh it.", "The gradient at Ir is less sure than the known error says.", "Where the asymmetry is near 1, Vzz's sign and axis say little."]}, "run_times": {"this_property": ["r²SCAN single point with electric field gradients (12 atoms, 288 k-points): 28 s on 4 vCPUs (Intel Xeon).", "r²SCAN single point (12 atoms, 288 k-points): 22 s on 4 vCPUs (Intel Xeon).", "Together these used 3.3 vCPU-minutes."]}}